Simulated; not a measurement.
{"formula": "Sr2ZnGa4Al3", "space_group": "P-4m2", "property": "orbital make-up of the electronic states", "method": {"name": "r²SCAN, with Löwdin's projections of the states", "program": "our DFT code", "known_error": "In our tests on 61 crystals, our DFT code and VASP agreed within 0.05 eV on a centre and 1 point on a share nine times in ten, but another choice of orbitals often changes a share by 10 to 60% of itself, and typically moves a centre by 0.1 eV, or by 0.3 for an early metal's d and 0.7 for a metal's p."}, "notes": ["Our DFT code projects the states on free atoms' orbitals, made orthogonal by Löwdin's method, and our own script averages over energy, so counts and shares are approximate.", "A shell's centre is the mean energy of the middle 80% of its filled states, over all its element's atoms, and its marks are the means around their 10% and 90% points. Its count includes its share of the bonds, so a formally empty shell has one too.", "In our tests against measurement (in arXiv:1505.05245 and arXiv:2007.11150), r²SCAN put the d states of Zn and Cd 1.6 to 3.2 eV too high.", "Energies are from the Fermi level, and states are counted down to −17 eV. A shell may have gaps between its marks, so its centre is a mean and needn't be a level. Weight in a distant band can pull a mark far out, and the centre too.", "Densities of states are of both spins, and are converged to about 5%, except beside narrow peaks and in dips. Those at the Fermi level are averaged over about 0.1 eV, so beside a steep edge they take in its tail.", "The rest of the states lies in shells that aren't named, such as most elements' outer s, or in no orbital, as between the atoms. Most metals' empty p shells aren't projected on, so their neighbours' counts and shares take in part of that weight.", "The empty d shell of Sr is projected on for the shares, and not for the counts.", "The d shell of Sr is wide enough to take in part of the neighbours' states, so its weight at the Fermi level can be too high."], "values": {"filled_shells": {"Zn 3d": {"electrons_per_atom": 10.0, "centre_eV": -7.53, "lower_mark_eV": -7.9, "upper_mark_eV": -7.2}, "Ga 4s": {"electrons_per_atom": 1.2, "centre_eV": -6.6, "lower_mark_eV": -9.3, "upper_mark_eV": -2.3}, "Ga 4p": {"electrons_per_atom": 2.6, "centre_eV": -2.86, "lower_mark_eV": -6.9, "upper_mark_eV": -0.7}, "Al 3p": {"electrons_per_atom": 2.3, "centre_eV": -3.4, "lower_mark_eV": -7.9, "upper_mark_eV": -0.9}}, "states_at_the_fermi_level_per_eV_per_atom": 0.2, "mean_states_per_eV_per_atom_in_ranges_from_the_fermi_level": {"−1.5 to 0 eV": 0.37, "−0.3 to 0 eV": 0.23, "0 to 0.3 eV": 0.22, "0 to 1.5 eV": 0.29}, "shares_at_the_fermi_level_percent": {"Ga 4p": 47, "Al 3p": 18, "Sr 4d": 18, "Ga 4s": 8, "the rest": 9}, "states_at_the_fermi_level_per_eV_per_atom_of_its_element": {"Sr 4d": 0.18, "Zn 3d": 0.01, "Ga 4s": 0.039, "Ga 4p": 0.24, "Al 3p": 0.12}}, "structure": {"cell": {"a": 4.371, "c": 10.963}, "sites": [["Sr", "2g", 0, 0.5, 0.25], ["Zn", "1a", 0, 0, 0], ["Ga", "1c", 0.5, 0.5, 0.5], ["Ga", "1d", 0, 0, 0.5], ["Ga", "2g", 0, 0.5, 0.8663], ["Al", "1b", 0.5, 0.5, 0], ["Al", "2g", 0, 0.5, 0.6331]], "relaxed_in": "r²SCAN", "starting_structure": "a calculated one from the Alexandria database"}, "ground_state": {"method": "r²SCAN", "program": "our DFT code", "energy_above_hull_meV_per_atom": 31, "magnetic_order": "none"}, "notes_on_the_results": {"notes": ["Within 1.5 eV of the Fermi level the density of states, per eV and atom and averaged over about 0.1 eV, is highest (0.58) at the upper end of that range. Within 1.5 eV of the Fermi level it is lowest (0.11) at +0.40 eV."]}, "run_times": {"this_property": ["Our DFT code, r²SCAN single point with density of states, 2 runs (10 atoms, 256 k-points, 1,350-point k-mesh for the density of states): 25 to 26 s each on 16 vCPUs (AMD EPYC).", "Of these, the runs added for the analysis of the shells (methods run: r²SCAN) used 6.9 vCPU-minutes.", "Of these, the runs added for the analysis of the Fermi level (methods run: r²SCAN) used 6.7 vCPU-minutes.", "A calculation may also rest on runs that weren't added for it."]}}